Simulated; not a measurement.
{"formula": "Cr3PtN", "space_group": "P-4m2", "property": "surface energy and work function", "of": {"face": "(1 0 1)", "terminations": ["2 Cr, with CrPtN at 1.34 Å beneath it as cut", "CrPtN, with 2 Cr at 1.34 Å beneath it as cut"]}, "method": {"name": "r²SCAN on a slab", "program": "dft", "known_error": "In our r²SCAN tests on four faces of Fe and Ni, work functions were 0.25 to 1.0 eV too low, and Fe's mean surface energy matched measurement; other magnets' are untested."}, "notes": ["The slab was started in the crystal's magnetic order, and no other was tried at the face.", "The surface stress is rough: in our test on one face of a metal, it went from 0.8 to 1.9 N/m with the mesh and the thickness.", "The moments are sizes, for each element's outermost atoms, however deep those lie. Each is within a sphere whose radius is about 0.4 of its atom's shortest bond, so a change in that bond at the face changes the value by that alone.", "The slab's two sides differ, so its energy and stress are their means, and any pair of numbers is in the order of the terminations.", "The slab is bare and stoichiometric. A learned potential (PET-OMat) chose its cut and starting positions, from which r²SCAN relaxed it, with its middle held. A reconstruction may have been missed, and no other thickness was tried.", "The values leave out spin–orbit coupling.", "The remaining notes are on the crystal's structure and ground state.", "A non-collinear magnetic order, of which none was calculated, may be lower.", "r²SCAN can give a metal moments that are too large, or that the real one lacks, and can choose the wrong order.", "r²SCAN puts the magnetic metals Cr, Fe and Co too low in energy beside many of their compounds, so this crystal's energy above the hull may be too high."], "values": {"mean_surface_energy_J_per_m2": 2.3, "work_function_eV": [4.07, 4.5], "mean_tensile_surface_stress_averaged_over_directions_N_per_m": 1.7, "outer_atoms_move_out_from_slab_middle_A": [{"Cr": -0.01}, {"Cr": 0.02, "Pt": -0.23, "N": 0.04}], "moment_within_spheres_of_topmost_atoms_μB": [{"Cr": {"least": 2.68, "greatest": 3.1}}, {"Cr": 2.42}], "their_moment_within_spheres_in_the_crystal_μB": [{"Cr": 2.41}, {"Cr": 2.35}]}, "structure": {"cell": {"a": 3.926, "c": 4.015}, "sites": [["Cr", "1a", 0, 0, 0], ["Cr", "2g", 0, 0.5, 0.473], ["Pt", "1b", 0.5, 0.5, 0], ["N", "1d", 0, 0, 0.5]], "relaxed_in": "r²SCAN", "starting_structure": "a calculated one from the Materials Project", "slab": {"atoms": 40, "thickness_A": 11.2, "surface_cell": {"a": 3.93, "b": 11.23, "gamma": 90.0}}}, "ground_state": {"method": "r²SCAN", "program": "dft", "energy_above_hull_meV_per_atom": 18, "magnetic_order": "antiferromagnetic"}, "notes_on_the_results": {"notes": ["The cut breaks 27.2 Cr–Cr (2.73 to 2.89 Å), 27.2 Cr–Pt (2.73 to 2.89 Å) and 9.1 Cr–N (1.97 to 2.01 Å) bonds per nm², for the two new faces together.", "Another cut of this face gives 2.27 J/m², as the mean of its two sides.", "Another cut of this face gives 2.33 J/m², as the mean of its two sides.", "The remaining notes are on the crystal's structure and ground state.", "The crystal's relaxation began in space group Pm-3m with 5 atoms in the primitive cell, and didn't keep that symmetry."]}, "run_times": {"this_property": ["The learned potential PET-OMat, first guess at the structure, which DFT may not use (10 atoms): 10 s on 4 vCPUs (AMD EPYC).", "The learned potential PET-OMat, screening and relaxations of candidate slabs, 3 runs (at most 96 atoms): from 39 s (1 face) to 2.0 min (12 faces) on 16 vCPUs (AMD EPYC), summing to 3.4 min.", "r²SCAN relaxation in a fixed cell, 5 runs (spin-polarised, cell with vacuum): from 1.7 min (20 atoms, 100 k-points, 6 steps) to 6.5 min (40 atoms, 40 k-points, 10 steps) on 16 vCPUs (Intel Xeon), summing to 19 min.", "r²SCAN single point, 8 runs (spin-polarised): from 28 s (10 atoms, 1,764 k-points) to 4.8 min (40 atoms, 70 k-points, cell with vacuum) on 16 vCPUs (Intel Xeon), summing to 16 min.", "Together these used 10 vCPU-hours.", "These runs were for 5 cuts of its faces together."]}}